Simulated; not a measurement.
{"formula": "CoNi2Pt9", "space_group": "P4/mmm", "property": "plasma frequency and Fermi velocity", "method": {"name": "r²SCAN", "program": "The DFT code and BoltzTraP2 26.3.1", "known_error": "In our tests on 28 metals, its plasma frequencies missed the measured ones by 13% in the median and were mostly too high, most of all in the magnets Fe and FeSn, at 1.7 and 2.6 times the measured."}, "notes": ["BoltzTraP2 interpolated the bands from 5100 irreducible k-points. The sums over the Fermi surface are at 300 K, without spin–orbit coupling. The plasma frequency is Drude's, unscreened. All electrons are taken to have one mean free path λ, which isn't calculated. Correlations that make electrons heavier are left out.", "These are the figures of the magnetic order that is given, and can change much with that order.", "The remaining notes are on the crystal's structure and ground state.", "r²SCAN puts the magnetic metals Cr, Fe and Co too low in energy beside many of their compounds, so one that has been made can seem unstable, most of all where that element is among its competing phases.", "r²SCAN can give a metal moments that are too large, or that the real one lacks, and can choose the wrong order."], "structure": {"cell": {"a": 3.858, "c": 11.573}, "sites": [["Co", "1a", 0, 0, 0], ["Ni", "2g", 0, 0, 0.3363], ["Pt", "1c", 0.5, 0.5, 0], ["Pt", "2e", 0, 0.5, 0.5], ["Pt", "2h", 0.5, 0.5, 0.3331], ["Pt", "4i", 0, 0.5, 0.1671]], "relaxed_in": "r²SCAN", "starting_structure": "a calculated one from the Alexandria database"}, "values": {"plasma_frequency_eV": 5.71, "rms_fermi_velocity_1e5_m_per_s": 3.95, "resistivity_times_mean_free_path_1e-16_ohm_m2": 7.0, "lowest_plasma_frequency_eV": 5.42, "highest_plasma_frequency_eV": 5.85, "resistivity_times_mean_free_path_along_best_axis_1e-16_ohm_m2": 6.62, "resistivity_times_mean_free_path_along_worst_axis_1e-16_ohm_m2": 7.92, "spin_polarisation_of_current_percent": 16}, "ground_state": {"method": "r²SCAN", "program": "dft", "energy_above_hull_meV_per_atom": 10, "magnetic_order": "ferromagnetic"}, "notes_on_the_results": {"notes": ["The plasma frequency is 5.85 eV in the ab plane and 5.42 along c, with a root mean square of 5.71.", "The resistivity times λ is 6.62 × 10⁻¹⁶ Ω m² in the ab plane and 7.92 along c, with a harmonic mean of 7.00.", "The mean plasma frequency is 4.36 eV for the majority spin and 3.69 eV for the minority spin, which add in squares. In these sums the two spins have 0.39 and 0.76 states per eV and atom, with root-mean-square velocities of 5.18 and 3.14 × 10⁵ m/s. With one relaxation time, the current's spin polarisation is 16%, in favour of the majority spin."]}, "run_times": {"this_property": ["r²SCAN single point with band energies, 32 runs (12 atoms, 1,024 k-points, spin-polarised): from 35 s (bands at 126 k-points) to 71 s (bands at 300 k-points) on 16 vCPUs (AMD EPYC), summing to 26 min.", "BoltzTraP2, band interpolation and Boltzmann transport, 5 runs (12 atoms): from 11 s (25 bands, 56 irreducible k-points) to 43 s (26 bands, 1,836 irreducible k-points) on 4 vCPUs (Intel Xeon), summing to 1.8 min.", "BoltzTraP2, band interpolation and Boltzmann transport (12 atoms, 28 bands, 5,100 irreducible k-points): 3.4 min on 32 vCPUs (AMD EPYC).", "Together these used 8.8 vCPU-hours."]}}